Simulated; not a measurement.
{"formula": "Mg2GeO4", "space_group": "Pnma", "property": "point defect", "of": {"defect": "interstitial O"}, "method": {"name": "r²SCAN supercell at one k-point, searched from several starting structures in PBEsol, relaxed in VASP, given its energies by single points in our DFT code, corrected for its size, and set against HSE06's band edges", "program": "VASP 6.6.1 for the supercells' structures, with our DFT code for their energies, our DFT code for the band edges and the permittivity, and pydefect 0.10.1 for the correction", "known_error": "This sort of defect wasn't checked systematically, but donors' levels deeper than 0.1 eV were 0.4 eV from measured ones on average, and anion vacancies' 0.6 eV; formation energies were 0.5 eV off for Schottky and Frenkel pairs, nearly all in halides, and a like calculation of neutral oxygen vacancies was 0.8 eV off. All those tests but the oxygen vacancies' had VASP's energies for the supercells, and not our DFT code's. The cells weren't relaxed again in our DFT code, which would usually change the energies only slightly. A capture's relaxation and emission peak are more sensitive to that."}, "notes": ["Charges from +2 to −2 were calculated, in a supercell of 112 atoms whose images lie 11.5 Å apart. There, at one mean-value k-point, away from Γ, VASP relaxed 16 defect structures with PBEsol, and then, with r²SCAN, the best at each charge that the defect held. A relaxation stops, often at its first step in the second functional, once it is predicted to gain under 4 meV more in the first or 8 meV in the second, and that gain is counted. One that runs out of steps may have up to 50 meV left. The size correction (after Kumagai and Oba) uses a static permittivity of 7.4 to 7.7 by axis.", "The remaining notes are on the crystal's structure and ground state.", "A real form can lie above another if it is made at high pressure or temperature. DFT can also misrank two forms, as r²SCAN puts rutile above anatase, and hcp Co above bcc.", "The gap in r²SCAN is typically 20 to 30% too narrow, by our tests."], "caution": "Some of these results are doubtful; see the notes after them.", "values": {"host_band_gap_eV": 5.47, "stable_charges": [2, 1, 0, -2], "transition_levels": [{"charges": "+2/+1", "above_valence_band_eV": 0.14, "below_conduction_band_eV": 5.33}, {"charges": "+1/0", "above_valence_band_eV": 1.28, "below_conduction_band_eV": 4.19}, {"charges": "0/-2", "above_valence_band_eV": 3.88, "below_conduction_band_eV": 1.6}], "formation_energy_with_fermi_level_at_valence_band_top_eV": {"+2": 1.46, "+1": 1.6, "0": 2.88, "-1": 6.97, "-2": 10.63}, "formation_energy_with_fermi_level_in_mid_gap_eV": 2.88, "growth_for_these_energies": {"favours_the_defect": "most", "chemical_potentials_from_elements_at_0_K_eV": {"O": -1.1}, "in_equilibrium_with": ["O₂ gas at 1000 K and 1 bar"]}, "opposite_growth": {"chemical_potentials_from_elements_at_0_K_eV": {"O": -2.83}, "in_equilibrium_with": ["elemental Ge", "solid Mg₁₄Ge₅O₂₄ from the Materials Project"], "adds_to_formation_energy_eV": 1.73}, "unpaired_electrons": {"+2": 0, "+1": 1, "0": 0, "-2": 0}, "capture_of_a_carrier": {"charge_before": -2, "captures": "hole", "zero_phonon_line_eV": 3.66, "relaxation_energy_eV": 1.43, "mean_phonon_energy_meV": 49, "huang_rhys_factor": 29.3, "classical_barrier_to_nonradiative_capture_eV": 0.87, "emission_peak_if_radiative_eV": 2.23, "emission_width_at_300_K_eV": 0.73}}, "structure": {"cell": {"a": 10.292, "b": 6.023, "c": 4.913}, "sites": [["Mg", "4a", 0, 0, 0], ["Mg", "4c", 0.2243, 0.25, 0.4928], ["Ge", "4c", 0.4053, 0.25, 0.9356], ["O", "4c", 0.06, 0.25, 0.7292], ["O", "4c", 0.4082, 0.25, 0.2883], ["O", "8d", 0.1647, 0.521, 0.2661]], "relaxed_in": "r²SCAN", "starting_structure": "a calculated one from the Materials Project"}, "ground_state": {"method": "r²SCAN", "program": "our DFT code", "energy_above_hull_meV_per_atom": 18, "magnetic_order": "none"}, "notes_on_the_results": {"notes": ["Aligned by the mean electrostatic potential, HSE06's valence-band top lies 0.85 eV below r²SCAN's, and its conduction-band bottom 0.27 eV above r²SCAN's, whose gap is 4.35 eV with the supercell's settings. Unless it is said below, a deep level stays put while those edges move, so its depth changes by that edge's shift.", "The formation energies and levels are from single points in our DFT code with r²SCAN, at the same k-point, on the structures that VASP relaxed: the perfect cell's and the defect's at charges of +2, +1, 0, −1 and −2. The elements' energies are our DFT code's too, as the chemical potentials are. The structures, the spins, the orbitals that decide which states count and the relaxation that follows a capture are VASP's. So are r²SCAN's own gap and band edges above, and the energy by which the perfect crystal traps a carrier, which therefore compares only roughly with the energies here.", "The level (0/−2) takes more than one electron at once (negative U), and there the charge −1 lies 0.21 eV higher.", "At a charge of −2, it has 2 Ge at 1.89 Å and 2 Mg at 1.98 to 2.02 Å, and one O atom has moved 1.2 Å away from it. At a charge of 0, it has 1 O at 1.48 Å, and one O atom has moved 0.7 Å away from it. At a charge of +1, with one unpaired electron and 82% of the atoms' spin on two O, it has 1 O at 1.35 Å. At a charge of +2, it has 2 O at 1.48 Å, and one O atom has moved 0.8 Å towards it.", "From its element at 0 K, whatever else that would form, it costs 1.10 eV less.", "At a charge of −2 the defect can capture a hole from the valence-band top, which frees 3.66 eV. The atoms then move, by 3.5 amu^½ Å in mass-weighted distance, and give 1.43 eV to phonons, so the emission peaks at 2.23 eV. Of that relaxation, 0.32 eV is the correction for the cell's size, mostly for the ions' polarisation beyond it. The motion and its forces are only those within the cell. By the forces that set off that motion, the phonons' mean energy is 49 meV, and so the Huang–Rhys factor is 29. That makes the band 0.62 eV wide at half its height in the cold, and 0.73 eV at 300 K. The two states' parabolas cross 0.87 eV up, which is the classical barrier to capture without light. Any error in HSE06's gap passes into these energies. This capture is at the level (−1/−2), 3.66 eV above the valence-band top and 1.81 eV below the conduction-band bottom. That isn't among the levels above, since the state at a charge of −1 misses being stable by 0.21 eV where it comes nearest. In that state, with one unpaired electron and 82% of the atoms' spin on two O, it has 2 Ge at 1.93 to 2.08 Å, 2 Mg at 1.97 to 2.07 Å and 2 O at 2.05 to 2.33 Å, and one O atom has moved 1.0 Å away from it. Stiff modes rule the phonons' mean energy, so the Huang–Rhys factor is a lower bound. The hole is taken from its band's edge, though by this method it first traps itself in this crystal, by 0.74 eV, which would lower the zero-phonon line by as much. In our tests in GaN, this method's emission peaks were 0.15 to 0.9 eV too low.", "That near the valence-band top, and at so high a charge, (+2/+1) may not lie in the gap at all, given the error of the correction for the cell's size.", "O₂ is taken as no richer than at 1000 K and 1 bar, and all else is at 0 K. With the Fermi level less than 0.16 eV below the conduction-band bottom its energy is below zero, so it would form until it had pushed the Fermi level back.", "The level (+2/+1) lies inside r²SCAN's own valence band, and would leave the gap if it moved with that edge to HSE06's. By this method, the last hole at a charge of +2 is bound hardly more deeply, if at all, than one that traps itself in the perfect crystal, which gains 0.74 eV with its self-interaction avoided. So it may belong or pass to the host, and that charge may not be stable. Each charge's spin was chosen in PBEsol, at a k-point that splits degenerate levels, so a higher one may be the true one. Only its likeliest places were calculated, so a lower one may have been missed. Only the nearest neighbours are listed, so longer bonds may be left out. HSE06 often makes so wide a gap too narrow, by a few tenths of an eV or, in the widest, by over 2 eV, so levels may lie further from one edge or both than is given, and one just inside the true gap may be missed. The edges' error also passes into the formation energies of charged states, and of those with a shallow or localised carrier.", "The remaining notes are on the crystal's structure and ground state.", "The crystal lies 18 meV per atom above another structure of this formula, a measured one (COD 9010486) in space group Fd-3m."]}, "run_times": {"this_property": ["Our DFT code, r²SCAN single point, 7 runs: from 12 s (28 atoms, 36 k-points) to 77 s (112 atoms, 1 k-point) on 4 vCPUs, summing to 5.2 min.", "Our DFT code, HSE06 single point (28 atoms, 16 k-points): 42 s on 16 vCPUs (AMD EPYC).", "Our DFT code, r²SCAN single point with band energies (28 atoms, 64 k-points, bands at 4 k-points): 22 s on 4 vCPUs (AMD EPYC).", "Our DFT code, r²SCAN DFPT Γ-point phonons, permittivity and Born charges with their ground state (28 atoms, 36 k-points, further k-points of its own for the field's response): 74 s on 16 vCPUs (AMD EPYC).", "pydefect, finite-size charge corrections, 17 runs: 2 to 3 s each on 4 vCPUs, summing to 39 s.", "Its runs, timed or not, include those on the perfect crystal, and any on an element, but not those behind its hull of competing phases."]}}